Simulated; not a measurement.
{"formula": "MnSe2", "space_group": "Pa-3", "property": "relaxed structure and ground state", "method": {"name": "PBE+U (U = 3.9 eV on Mn)", "program": "dft", "in_general": "The crystal is relaxed with density functional theory in a plane-wave PAW code, using PBE+U, with spin. That is PBE, a GGA functional, with Dudarev's U of 2.4 eV on V, 2.8 eV on Cr, 3.9 eV on Mn, 3.5 eV on Fe, 3.32 eV on Co, 6.2 eV on Ni, 4.38 eV on Mo and 6.2 eV on W. DFT starts from a learned potential's guess (PET-MAD or PET-OMat) where that lies near the starting structure, and from the starting structure too where the guess goes far. A few collinear magnetic orders are tried wherever a moment survives, and the relaxation keeps the starting symmetry unless such an order, or an order of the orbitals, lowers it. All this is at 0 K, for perfectly ordered crystals, without zero-point energy, spin–orbit coupling or long-range dispersion forces. Each U acts on the metal's d orbitals, made orthogonal to its neighbours' orbitals. The values are those that Wang et al. use (2021, Sci. Rep. 11, 15496), but we refitted V's, Cr's and Fe's to measured enthalpies, since theirs act on other orbitals and are too strong on these. With a U the d electrons can settle in several states, so the DFT code searches for the lowest within the cell. Where its orbitals have less symmetry than the crystal, the atoms are free to follow.", "caveats": ["The U was chosen for oxides and halides. In our tests with r²SCAN and its own U on 17 magnetic insulators of Cr to Ni with S, Se or Te, the gaps missed the measured ones by 0.6 eV on average with that U, and by 0.7 without. Those of Cr and Mn stayed too narrow, and those of FePS₃, La₂Co₂O₃Se₂ and NiS₂ became about 1 eV too wide. It also gave gaps of about 1.5 eV to NiS, which is probably a metal (Panda et al., arXiv:1311.7443), and to FeS as it relaxed from NiS's structure, though its real form has 0.04 (quoted by Ricci and Bousquet, arXiv:1511.01327).", "The reference energies of O₂, F₂, Cl₂ and each metal with a U, and most values of U, were fitted to measured formation enthalpies, which may have included this crystal's."]}, "notes": ["The U was chosen for oxides and halides. In our tests with r²SCAN and its own U on 17 magnetic insulators of Cr to Ni with S, Se or Te, the gaps missed the measured ones by 0.6 eV on average with that U, and by 0.7 without. Those of Cr and Mn stayed too narrow, and those of FePS₃, La₂Co₂O₃Se₂ and NiS₂ became about 1 eV too wide. It also gave gaps of about 1.5 eV to NiS, which is probably a metal (Panda et al., arXiv:1311.7443), and to FeS as it relaxed from NiS's structure, though its real form has 0.04 (quoted by Ricci and Bousquet, arXiv:1511.01327)."], "caution": "Some of these results are doubtful; see the notes after them.", "values": {"volume_Å3_per_atom": 23.23, "density_g_per_cm3": 5.07, "formation_energy_eV_per_atom": -0.559, "band_gap_eV": 0.99, "least_direct_gap_eV": 1.27, "magnetic_order": "antiferromagnetic", "net_spin_moment_μB_per_formula_unit": 0.0, "largest_atomic_spin_moment_μB": 4.51}, "structure": {"cell": {"a": 6.533}, "sites": [["Mn", "4a", 0, 0, 0], ["Se", "8c", 0.3937, 0.3937, 0.3937]], "relaxed_in": "PBE+U (U = 3.9 eV on Mn)", "starting_structure": "a measured one from the Crystallography Open Database", "before_relaxation": {"space_group": "Pa-3", "cell": {"a": 6.417}, "sites": [["Mn", "4a", 0, 0, 0], ["Se", "8c", 0.393, 0.393, 0.393]]}}, "measured": ["Measured at an unlisted temperature: a = 6.417 Å (Elliott, Journal of the American Chemical Society, 1937; COD 1010097). Cells that old were often given in kX units, and so may be 0.2% too short. The relaxed volume is 5.5% larger. In the measured cell, the relaxed fractional coordinates put every atom within 0.01 Å of its measured place."], "notes_on_the_results": {"notes": ["Relaxed MnSe₂: space group Pa-3, 12 atoms in the primitive cell, 23.23 Å³ per atom, 5.07 g/cm³", "Neighbours: Mn has 6 Se at 2.75 Å [MnSe₆ octahedron, angles 86 to 94°]. Se has 1 Se at 2.41 Å and 3 Mn at 2.75 Å.", "DFT ends in this structure both from the starting structure and from a learned potential's guess.", "Formation energy: −0.559 eV per atom, from Mn's fitted energy and trigonal Se (space group P3_121).", "Magnetism: antiferromagnetic, with no net moment. Spins are opposed in 2/3 of the Mn–Mn pairs at 4.62 Å and in 1/3 at 6.53 Å. The moments within atomic spheres, whose radii are about 0.4 of each atom's shortest bond and so grow with it, are Mn ±4.51 μB.", "This is the lowest state found from seven collinear starts. On the structure relaxed from parallel spins, rougher runs with fewer k-points give the states these energies in meV per Mn, by the share of Mn–Mn pairs that are opposed: this order (2/3 at 4.64 Å and 1/3 at 6.56 Å), −39; 2/3 at 4.64 Å and none at 6.56 Å, −37; half at 4.64 Å and all at 6.56 Å, −34; half at 4.64 Å and 2/3 at 6.56 Å, −32; parallel, 0. With each relaxed and with the full k-points, this state lies 40 meV per Mn below parallel spins. The list leaves out further states, from −28 up.", "Occupations of the d shells' natural orbitals, out of 1 for each spin, with U = 3.9 eV on Mn: Mn, majority 1.00 × 3, 0.99 × 2 and minority 0.12 × 2, 0.02, 0.01 × 2.", "Band gap (PBE+U): 0.99 eV, indirect. The least direct gap is 1.27 eV. That is in the zone of the magnetic cell, which is twice as large as the crystal's primitive cell and folds its bands.", "The formation energy rests on energies that were fitted to oxides and halides. In our tests in r²SCAN+U such fitted energies missed the enthalpies of 11 chalcogenides and nitrides of Ti, Cr, Mn, Ce and uranium by 0.05 eV per atom on average. Several other such compounds missed by 0.25 to 0.8, and crystals like those get no formation energy here."], "on_the_method": {"caveats": ["The formation energy rests on energies that were fitted to oxides and halides. In our tests in r²SCAN+U such fitted energies missed the enthalpies of 11 chalcogenides and nitrides of Ti, Cr, Mn, Ce and uranium by 0.05 eV per atom on average."]}}, "run_times": {"this_calculation": ["PBE+U single point, 16 runs (spin-polarised): from 5 s (12 atoms, 54 k-points) to 45 s (24 atoms, 32 k-points, light settings) on 4 vCPUs (AMD EPYC), summing to 4.7 min.", "PBE+U single point (24 atoms, 64 k-points, spin-polarised): 33 s on 16 vCPUs (AMD EPYC).", "PBE+U search for the lowest filling of the orbitals, 2 runs (12 atoms, 3×3×3 k-mesh, spin-polarised, light settings): 3 to 10 s each on 4 vCPUs (AMD EPYC).", "PBE+U relaxation, 4 runs (spin-polarised): from 5 s (12 atoms, 5×5×5 k-mesh, 2 steps) to 20 s (24 atoms, 18 k-points, 5 steps) on 16 vCPUs (AMD EPYC), summing to 54 s.", "PBE+U relaxation (12 atoms, 32 k-points, spin-polarised, 5 steps): 10 s on 4 vCPUs (AMD EPYC).", "PBE+U single point with band energies, 3 runs (24 atoms, 64 k-points, spin-polarised): from 20 s (bands at 13 k-points) to 78 s (bands at 76 k-points) on 16 vCPUs (AMD EPYC), summing to 2.6 min.", "Together these used 85 vCPU-minutes."]}}